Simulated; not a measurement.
{"formula": "SrCu(SeO3)2", "space_group": "C2/c", "property": "effective masses", "method": {"name": "r²SCAN without spin–orbit coupling or phonons, as the bare bands' conductivity masses, averaged over each edge's carriers at 300 K", "program": "The DFT code and BoltzTraP2 26.3.1"}, "notes": ["A carrier's mass is the harmonic mean over directions.", "The distance to the next band is the least at one k-point, among the states within 0.1 eV of the edge.", "The masses are averaged over magnetic domains.", "The moments are held in their order, which a real crystal may have lost at 300 K. Another order, even of nearly the same energy, can halve or double a heavy mass.", "Values are capped at 50 mₑ. A heavier mass is only rough, and the interpolation's noise can make it far too light.", "The remaining notes are on the crystal's structure and ground state.", "r²SCAN can choose the wrong magnetic order, or give one to a crystal that really has none."], "caution": "Some of these results are doubtful; see the notes after them.", "structure": {"cell": {"a": 8.009, "b": 5.135, "c": 14.913, "beta": 90.35}, "sites": [["Sr", "4e", 0, 0.0544, 0.25], ["Cu", "4a", 0, 0, 0], ["Se", "8f", 0.1461, 0.4969, 0.4071], ["O", "8f", 0.0249, 0.293, 0.0823], ["O", "8f", 0.0495, 0.2058, 0.8957], ["O", "8f", 0.1973, 0.4382, 0.3007]], "relaxed_in": "r²SCAN", "starting_structure": "a measured one from the Crystallography Open Database"}, "values": {"electron_mass_mₑ": 36, "electron_masses_by_direction_mₑ": {"along b": 13, "at 12° from a": "over 50", "at 12° from the normal to the ab plane": "over 50"}, "electron_density_of_states_mass_mₑ": 18, "effective_density_of_conduction_states_at_300_K_per_cm3": 1.9e+21, "distance_to_the_next_conduction_band_of_its_spin_eV": 0.0, "hole_mass_mₑ": 48, "hole_masses_by_direction_mₑ": {"along b": 26, "at 5° from a": "over 50", "at 5° from the normal to the ab plane": "over 50"}, "hole_density_of_states_mass_mₑ": 15, "effective_density_of_valence_states_at_300_K_per_cm3": 1.5e+21, "distance_to_the_next_valence_band_of_its_spin_eV": 0.0}, "ground_state": {"method": "r²SCAN", "program": "dft", "energy_above_hull_meV_per_atom": 0, "magnetic_order": "antiferromagnetic"}, "notes_on_the_results": {"notes": ["Electrons: 12.7 mₑ along b, 230 at 12° from a and 860 at 12° from the normal to the ab plane, with a harmonic mean of 35.6. Their density-of-states mass, with all bands and valleys, is 17.9 mₑ. At the edge's own wavevector, the next band of its spin lies 0.02 eV higher. Among the states within 0.1 eV of the edge, that vertical distance falls to zero.", "Holes: 25.6 mₑ along b, 54 at 5° from a and 240 at 5° from the normal to the ab plane, with a harmonic mean of 48.4. Their density-of-states mass, with all bands and valleys, is 15.1 mₑ. At the edge's own wavevector, the next band of its spin lies 0.04 eV lower. Among the states within 0.1 eV of the edge, that vertical distance falls to zero.", "The gap of these bands, 1.81 eV, is well under HSE06's, 4.03, but HSE06 can overstate the gaps of such compounds, so either may be the nearer.", "The magnetic cell is twice as large as the crystal's primitive cell. That folds the bands, so the next band can be the same one, brought from another wavevector.", "A check of the slopes at some points suggests that the interpolation makes the holes about 8% too heavy.", "The remaining notes are on the crystal's structure and ground state.", "Without a U, the gap in r²SCAN of a compound with moments on an open d shell can be several times too narrow."], "on_the_method": {"known_error": "We have no test on magnets or on bands as narrow as its electrons' and holes', whose masses depend strongly on the functional, and whose real carriers often hop as small polarons."}}, "run_times": {"this_property": ["r²SCAN single point with band energies, 6 runs (40 atoms, 64 k-points, spin-polarised): from 60 s (bands at 50 k-points) to 11 min (bands at 160 k-points) on 16 vCPUs (AMD EPYC), summing to 41 min.", "BoltzTraP2, band interpolation and Boltzmann transport (40 atoms, 12 bands, 77 irreducible k-points): 2 s on 4 vCPUs (AMD EPYC).", "Together these used 11 vCPU-hours."]}}